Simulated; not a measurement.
{"material": "amorphous Ge₂₃Te₄₀Se₃₇", "nominal_atomic_percent": {"Ge": 23.0, "Se": 37.0, "Te": 40.0}, "how_its_cells_were_made": "A learned potential (a NEP) cooled 6 melts of about 100 atoms (starting temperature 1200 K) at 0.7 K/ps, under 0.3 GPa, and another, PET-MAD, annealed them. VASP, in r²SCAN+rVV10 without spin, then relaxed each glass's atoms and volume at 0 K. The melts were cooled under a load, which was chosen to bring six trial glasses near their measured densities. So fast a quench leaves more disorder than a real glass has, and the composition may really crystallise or unmix.", "cell": "Number 2 of 6. One cell's values scatter about the glass's.", "atoms_in_the_cell": {"Ge": 23, "Se": 37, "Te": 40}, "structure": {"method": "A learned potential's quench, last relaxed in r²SCAN+rVV10 by our DFT code.", "cubic_cell_side_angstrom": 14.981, "positions_angstrom": {"Ge": [[9.18, 1.7, 0.03], [1.19, 11.63, 8.54], [11.77, 4.73, 11.85], [12.02, 11.69, 12.19], [14.31, 9.42, 2.98], [3.35, 6.13, 13.41], [7.46, 13.83, 8.37], [11.02, 14.47, 12.96], [0.11, 13.52, 6.42], [6.08, 6.52, 11.91], [9.39, 1.7, 7.04], [13.0, 4.61, 5.57], [14.6, 3.11, 3.44], [4.65, 12.18, 10.02], [12.49, 2.45, 9.0], [5.67, 7.93, 6.31], [1.35, 7.61, 1.47], [2.0, 4.04, 1.06], [8.05, 13.84, 4.63], [10.76, 8.05, 12.47], [7.87, 5.09, 6.51], [14.41, 7.54, 11.84], [11.97, 10.93, 4.29]], "Se": [[12.77, 8.04, 13.62], [0.3, 4.85, 4.88], [11.84, 13.11, 5.3], [11.53, 0.78, 7.61], [13.91, 12.33, 8.08], [2.89, 5.93, 2.21], [2.17, 12.34, 6.48], [10.47, 6.42, 10.77], [11.51, 4.67, 14.22], [11.24, 0.92, 1.01], [11.86, 13.7, 10.89], [10.93, 12.43, 14.16], [4.92, 9.87, 9.81], [14.04, 5.08, 11.44], [9.98, 9.74, 4.84], [12.39, 2.76, 4.2], [8.93, 0.59, 12.9], [5.54, 6.25, 14.28], [8.18, 12.7, 10.34], [2.34, 4.0, 13.71], [11.0, 2.7, 10.81], [1.67, 9.7, 2.57], [10.71, 10.02, 11.0], [11.58, 6.42, 5.04], [5.13, 13.48, 8.05], [13.89, 13.71, 4.35], [12.49, 1.06, 14.0], [12.68, 10.86, 2.01], [7.29, 0.95, 1.29], [13.84, 9.82, 5.26], [9.83, 4.03, 7.31], [8.79, 12.82, 6.68], [14.64, 3.76, 1.15], [7.64, 1.22, 8.57], [14.08, 7.23, 2.08], [3.8, 6.39, 11.11], [13.45, 4.4, 7.94]], "Te": [[7.03, 8.95, 11.86], [4.98, 10.95, 4.05], [14.66, 1.14, 9.68], [4.63, 11.2, 14.86], [6.08, 3.21, 0.85], [3.49, 14.97, 13.49], [8.54, 10.65, 1.58], [4.43, 1.41, 10.3], [9.42, 13.04, 2.57], [3.94, 13.66, 0.88], [5.11, 10.4, 6.88], [0.12, 1.19, 6.96], [3.65, 6.28, 6.69], [5.76, 2.81, 12.26], [6.16, 13.47, 11.71], [10.73, 9.82, 7.26], [1.05, 0.93, 3.52], [1.52, 8.11, 6.32], [13.28, 9.2, 9.75], [1.16, 8.97, 8.9], [9.05, 4.3, 14.79], [5.7, 3.9, 3.62], [14.57, 11.16, 12.28], [6.65, 8.2, 3.86], [12.06, 7.36, 7.49], [3.31, 2.04, 2.22], [7.27, 11.8, 14.39], [7.48, 4.51, 10.99], [2.83, 2.09, 6.81], [5.65, 3.87, 6.85], [5.5, 13.66, 4.27], [0.1, 12.68, 14.53], [2.84, 3.4, 9.17], [8.67, 8.01, 14.0], [7.72, 7.29, 7.8], [7.95, 5.62, 3.84], [8.73, 1.38, 4.55], [0.68, 0.21, 13.68], [1.84, 8.14, 13.97], [2.21, 12.84, 10.61]]}}, "density": {"method": "The volume that VASP's r²SCAN+rVV10 gave after the learned potential's quench.", "known_error": "It was about 4% under the measured density in 32 chalcogenide glasses and films.", "g_per_cm3": 4.79}, "thermal_conductivity": {"method": "Calculated by the harmonic theory of Allen and Feldman, in r²SCAN+rVV10 without spin, by our plane-wave PAW DFT code. That relaxed the cell's atoms again at its volume, to 0.003 eV/Å, and found its force constants by perturbation theory, at 300 eV and Γ. They were interpolated to 4×4×4 wavevectors, with the long-ranged forces of the Born charges. A mode's diffusivity sums its couplings to the others by the heat flux, and we gave that sum's delta function a Gaussian's standard deviation of 0.33 meV, which is four spacings of the lower half of the modes. The modes have Bose–Einstein statistics, and the structure is frozen at every temperature. Anharmonicity, the long free paths of sound waves, any electrons' heat and a film's interfaces are left out.", "known_error": "It usually reads low, and it failed its check on changes. For about 35 chalcogenide glasses and films at room temperature, it gave a median of about 0.75 of the measured value, and 0.6 to 1.15 for eight in ten. Most bulk selenides read about 0.7, as did Ge₂Sb₂Te₅, the best-measured film, while one laboratory's films and two Te-rich glasses mostly read high. It followed the changes among bulk Ge–Ga–Se glasses, but among like tellurides it did worse than assuming none. Other temperatures are unchecked, and many such glasses soften or crystallise below 600 K.", "at_300_k_w_per_m_k": 0.12, "along_x_y_and_z_at_300_k_w_per_m_k": [0.127, 0.129, 0.104], "by_temperature_w_per_m_k": {"100 K": 0.112, "150 K": 0.116, "200 K": 0.118, "250 K": 0.119, "300 K": 0.12, "400 K": 0.121, "500 K": 0.121, "600 K": 0.121}}, "dielectric_response": {"method": "Perturbation theory in r²SCAN+rVV10 by our DFT code, on one shifted k-point, with the ions' part from the harmonic modes at Γ. One soft mode can dominate that part in a cell.", "known_error": "These weren't checked against measurements, and defect levels in a quenched cell's gap can inflate them. In 99 chalcogenide cells the electronic constant was a median 6% above that of a method in VASP, and the static one 9%. In this cell, the program warned that the k-points may be too few for this response.", "electronic_dielectric_constant": 9.64, "static_dielectric_constant": 15.8, "mean_born_charges_e": {"Ge": 2.36, "Se": -1.35, "Te": -0.11}}, "run_times": ["r²SCAN+rVV10 relaxation, perturbation theory with a field and Allen–Feldman sums in our DFT code (100 atoms): 3,174 s on 16 vCPUs (AMD EPYC)."]}